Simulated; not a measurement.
{"reaction": "[Ti(OH)₄(H₂O)₂] + C₃H₄O₄ ⇌ [TiO(C₃H₂O₄)(H₂O)₃] + 2 H₂O", "what": "Exchange of hydroxide, oxide or water for C₃H₄O₄, to give Ti(IV) with 1 × malonate, at a net charge of 0", "ligand": {"name": "malonate", "as_a_neutral_molecule": "C₃H₄O₄", "SMILES_without_its_movable_protons,_and_with_its_donors_numbered": "[O-:1]C(=[O:2])CC([O-:3])=[O:4]"}, "about": "An equilibrium in water at 25 °C and infinite dilution, of the sort that decides what wet etches, cleans and polishes dissolve and keep in solution. A complex here has one central atom, and is given in its lowest form found, with whatever number of bound waters that has. Ions and ligands are crossed to fill series, so many of these species would really precipitate, polymerise or react further, or form too slowly to be seen, and none of that is considered.", "series": ["Exchange of hydroxide, oxide or water for C₃H₄O₄, to give M(IV) with 1 × malonate, at a net charge of 0", "Exchange of hydroxide, oxide or water for L, with a charge of 0, to give Ti(IV) with 1 × L, at a net charge of 0", "Exchange of hydroxide, oxide or water for C₃H₄O₄, to give Ti(IV) with n × malonate, at a net charge of 0", "Exchange of hydroxide, oxide or water for C₃H₄O₄, to give Ti(IV) with 1 × malonate, at a net charge of q"], "method": {"solvent": "There are two models of the water, both inside a continuum. The fuller one gives each solute 12 explicit outer waters, beyond any that are bound to its centre. The other has no outer waters. The continuum has no hydrogen bonds, and hydrates small or highly charged ions too weakly, so without outer waters a reaction that neutralises charge is often too favourable by many powers of ten.", "structures": "The learned potential OrbMol-v2, with a cheap continuum and corrections from DFT, searched the number of bound waters, the donors, the protons' places, the shape and the conformation. The lowest forms were then relaxed in B3LYP-D4 by PySCF, in C-PCM water with SMD's radii, with def2-SVP on H to F, def2-TZVP on heavier atoms (less the main groups' f functions), and diffuse functions on N, chalcogens and halogens. They were ranked by their free energy in ωB97M-V, the main method, less 8 kJ/mol for each bound water, which is our estimate of its gain from outer waters. The lowest was given outer waters, as were any close second and any likely form with one or two more bound waters, which may last only among outer ones. The lowest of those was then taken, by that method and the potential's vibrations, or by DFT's own where those were in doubt. It's used in every method. The model with no outer waters uses the form from which that cluster was begun, which needn't be its own lowest. Except under its clusters, a species is described below as it is with no outer waters.", "outer_waters": "The learned potential searched about 250 arrangements of the outer waters on that form, and B3LYP-D4 relaxed the whole of the likeliest cluster in which the solute keeps its protons and ligands. Its vibrations are from one-sided differences of DFT's forces, less the potential's estimate of their anharmonic error. A solute X has the chemical potential of X(H₂O)₁₂, less that of (H₂O)₁₂ at a twelfth of the liquid's concentration. One minimum so stands for the liquid's many arrangements. Bound waters may come off as it relaxes, which leaves more than 12 outer ones, and those further ones are subtracted at water's own chemical potential. The solute's conformation isn't searched again among the waters, so it may keep an inner hydrogen bond that they would really open. A free ligand, or an ion with only water's ligands, usually has the mean of two or three independent searches. Any CCSD(T) value with outer waters is ωB97M-V's, plus what CCSD(T) changes in the reaction without them, in which each proton is for this counted as H₃O⁺ less H₂O. There is none if a species has another form among the waters.", "free_energies": "All methods share the terms for nuclear motion: a rigid rotor with B3LYP-D4's unscaled harmonic vibrations, from differences of its forces, with Grimme's free-rotor entropy for modes under about 100 cm⁻¹. Small imaginary wavenumbers, which waters' nearly free turns often give, count as real. The terms include the spin's multiplicity and the symmetry number, which for a complex and its clusters is that of its donors on the nearest ideal polyhedron, halved if it's chiral and its ligand isn't. A linear complex has the whole molecule's, if that is larger. Other forms, conformers and orbital degeneracy aren't counted. Solutes are at 1 mol/L, and water is the pure liquid.", "stand_ins": "So it searched again, with a closed-shell element standing in for the centre, for the outer waters of [Ti(OH)₄(H₂O)₂], and for the outer waters of [TiO(C₃H₂O₄)(H₂O)₃]. DFT relaxed both results with the real element, and the second was taken if it was clearly lower or a new form.", "open_forms": "Where one of the free ligand's lowest forms was closed by a hydrogen bond from an acidic OH, its open conformers were searched too, and the lowest was also given outer waters, unless it lay far higher.", "energies": "Final energies are single points by PySCF, in the def2-TZVPD basis with density fitting, in SMD's continuum of water at 25 °C, with SMD18's radii for Br and I and at least 2 Å for each metal. Elements past Kr have def2's scalar-relativistic core potentials, and there is no other relativity, no spin–orbit coupling and no counterpoise correction. The second continuum is C-PCM, with 1.2 times the van der Waals radii (1.32 Å for H, and at least 2.4 Å for metals) and no surface tensions. The values in a vacuum are on the same structures. There most ions with two or more negative charges don't bind their last electrons, which only the basis holds in. CCSD(T) is a composite estimate of its basis limit in a vacuum, with ωB97M-V's solvation energy added: Hartree–Fock in quadruple zeta, MP2's correlation extrapolated from triple and quadruple zeta (both by PySCF), and Psi4's DLPNO-CCSD(T) less its local MP2 in triple zeta, with its normal cut-offs, but for a tight one on pairs and looser ones on triples. The bases are jun-cc-pV(n+d)Z for H, B to F and Al to Cl, cc-pwCVnZ for the d block, and aug-cc-pwCVnZ less its highest diffuse shell for the heavier p block, with core potentials from Cu on. The d block's outer cores and the heavier p block's d shells are correlated, and other cores are frozen. On 14 small reactions of ours, the local approximation was 0.014 eV (0.6% of their mean size) from canonical CCSD(T) on average, and at most 0.04 eV (3%), and bound every complex a little too weakly. The local approximation can err more for a metal's oxo ions than for other species. On seven such reactions it was within 0.04 eV of canonical CCSD(T) for four, and off by 1.0, 2.2 and 2.3 powers of ten for the rest, the last being for HMnO₄'s pKa with no outer waters, which it puts at −2.0 against the canonical −4.3 (about 50% off).", "water": "With outer waters, a water molecule's chemical potential is the step from (H₂O)₁₂ to (H₂O)₁₃, by the means of about 16 searches of each. Without them, it's that of one molecule in the continuum, at 55.34 mol/L.", "properties": "Charges, spins and Wiberg's bond orders are of ωB97M-V's orbitals in SMD, in intrinsic atomic orbitals that are built on the free atoms' Hartree–Fock orbitals. The frontier levels are that calculation's too, where the lowest empty one is often a diffuse state, and the dipole is about the centre of mass.", "tests": "Of 464 species that were searched again with twice the starts, 13 came out over 14 kJ/mol lower with outer waters, which is 2.5 powers of ten in a constant, and 13 as much higher. The largest fall was 25 kJ/mol. Of 925 searches of outer waters on ions that had several, 1 ended over 25 kJ/mol above their middle one, or the lower of two. Such a stray is left out, but wouldn't be noticed in a complex with a ligand, which nearly always has only one. In 189 reactions with no outer waters, ωB97M-V/def2-QZVPPD was 2.9 kJ/mol from the main method on average (4.2% of their free energies' mean size). In 189 reactions with no outer waters, ωB97M-V by Psi4 was 0.9 kJ/mol from the main method on average (1.3% of their free energies' mean size).", "runs": "The runs below include those on rival forms, whose warnings needn't apply to the forms that are used."}, "results": [{"model": "with 12 outer waters", "equation": "[Ti(OH)₄(H₂O)₂] + C₃H₄O₄ ⇌ [TiO(C₃H₂O₄)(H₂O)₃] + 2 H₂O", "known_error": "We found too few measured constants of this sort to check it. As a rough guide, this is the check of our binding constants. Against 553 binding constants that were measured, or follow from measured constants, ωB97M-V's values with 12 outer waters were 2.5 powers of ten off on average (50% of their mean size), with a mean error of +1.8.", "scatter": "Independent searches of one solute's outer waters scatter by about 6 kJ/mol, which here is a standard deviation of about 1.4 in the value.", "log₁₀ K of exchange": {"ωB97M-V": 11.0, "PBE0-D3(BJ)": 11.6, "r²SCAN-D4": 9.4}}, {"model": "with no outer waters", "equation": "[Ti(OH)₄(H₂O)₂] + C₃H₄O₄ ⇌ [TiO(C₃H₂O₄)(H₂O)₃] + 2 H₂O", "known_error": "We found too few measured constants of this sort to check it. As a rough guide, this is the check of our binding constants. Against 553 binding constants that were measured, or follow from measured constants, ωB97M-V's values with no outer waters were 9.3 powers of ten off on average (185% of their mean size), with a mean error of +9.3.", "log₁₀ K of exchange": {"ωB97M-V": 8.3, "PBE0-D3(BJ)": 8.6, "r²SCAN-D4": 7.0, "LC-ωPBE-D3(BJ)": 10.4}, "in_another_continuum": {"ωB97M-V in C-PCM": 5.5}}], "free_energy's_parts_kJ_per_mol": {"ωB97M-V energy in a vacuum": 62.5, "ωB97M-V SMD solvation": -107.1, "B3LYP-D4 nuclear motion, with spin and symmetry": -2.6, "total with no outer waters": -47.2, "ωB97M-V change to the model with outer waters": -15.5, "total with 12 outer waters": -62.7}, "species": [{"species": "[Ti(OH)₄(H₂O)₂]", "spin": "singlet", "coordination_number": 6, "shape": "distorted octahedral", "opposite_each_other": ["H₂O and OH", "H₂O and OH", "OH and OH"], "bonds_to_the_centre": [{"donor": "OH", "B3LYP-D4_lengths_Å": [1.843, 1.851, 1.873, 1.9], "ωB97M-V_bond_orders": [0.96, 0.92, 0.86, 0.77]}, {"donor": "H₂O", "B3LYP-D4_lengths_Å": [2.32, 2.424], "ωB97M-V_bond_orders": [0.22, 0.17]}], "ωB97M-V_charges_e": {"Ti": 1.49, "OH, on average": -0.43, "H₂O, on average": 0.12}, "most_positive_proton": {"on": "O", "ωB97M-V_charge_e": 0.427, "B3LYP-D4_bond_length_Å": 0.97}, "ωB97M-V_levels_eV": {"highest filled": -10.737, "lowest empty": 0.595}, "ωB97M-V_dipole_D": 10.85, "ωB97M-V_SMD_solvation_energy_kJ_per_mol": -156.3, "CCSD_T1_diagnostic": 0.0224, "B3LYP-D4_zero_point_energy_kJ_per_mol": 260.5, "symmetry_number": 2, "searched": {"relaxations by the learned potential": 264, "constitutions ranked by DFT": 17, "forms that DFT began to relax": 7}, "other_forms": [{"form": "[Ti(OH)₄]", "spin": "singlet", "shape": "tetrahedral", "donors": {"OH": 4}, "free_energy_above_it_with_no_outer_waters_kJ_per_mol": {"ωB97M-V": -23.2, "PBE0-D3(BJ)": -31.7, "r²SCAN-D4": -17.3, "LC-ωPBE-D3(BJ)": -33.4}}, {"form": "[Ti(OH)₄(H₂O)]", "spin": "singlet", "shape": "trigonal bipyramidal", "donors": {"OH": 4, "H₂O": 1}, "free_energy_above_it_with_no_outer_waters_kJ_per_mol": {"ωB97M-V": -15.1, "PBE0-D3(BJ)": -18.9, "r²SCAN-D4": -11.7, "LC-ωPBE-D3(BJ)": -19.8}}], "forms_compared_with_outer_waters": {"about": "Each is from its own search, and as DFT left it. Their free energies are by ωB97M-V and the learned potential's vibrations, and are unsure by about 10 kJ/mol. ", "forms": [{"form": "[Ti(OH)₄(H₂O)₂]", "spin": "singlet", "shape": "octahedral", "donors": {"OH": 4, "H₂O": 2}, "free_energy_kJ_per_mol": 0}, {"form": "[Ti(OH)₄(H₂O)]", "spin": "singlet", "shape": "trigonal bipyramidal", "donors": {"OH": 4, "H₂O": 1}, "free_energy_kJ_per_mol": 0}, {"form": "[Ti(OH)₄]", "spin": "singlet", "shape": "tetrahedral", "donors": {"OH": 4}, "free_energy_kJ_per_mol": 4}]}, "its_clusters_with_outer_waters": [{"hydrogen_bonds_given_to_the_outer_waters": 8, "hydrogen_bonds_taken_from_them": 6, "ωB97M-V_charge_on_them_e": 0.03, "B3LYP-D4_bonds_to_the_centre_Å": {"OH": [1.845, 1.846, 1.859, 1.969], "H₂O": [2.232, 2.536]}, "ωB97M-V_chemical_potential_less_that_with_no_outer_waters_kJ_per_mol": 7.1}, {"hydrogen_bonds_given_to_the_outer_waters": 6, "hydrogen_bonds_taken_from_them": 6, "ωB97M-V_charge_on_them_e": 0.01, "B3LYP-D4_bonds_to_the_centre_Å": {"OH": [1.823, 1.834, 1.872, 1.958], "H₂O": [2.372, 2.415]}, "ωB97M-V_chemical_potential_less_that_with_no_outer_waters_kJ_per_mol": -1.8}]}, {"species": "C₃H₄O₄", "spin": "singlet", "the_ligands'_movable_protons_are_on": {"carboxyl O": 2}, "most_positive_proton": {"on": "O", "ωB97M-V_charge_e": 0.434, "B3LYP-D4_bond_length_Å": 0.977}, "ωB97M-V_most_negative_donor's_charge_e": -0.59, "ωB97M-V_levels_eV": {"highest filled": -10.992, "lowest empty": 0.852}, "ωB97M-V_dipole_D": 4.01, "ωB97M-V_SMD_solvation_energy_kJ_per_mol": -56.5, "CCSD_T1_diagnostic": 0.0157, "B3LYP-D4_zero_point_energy_kJ_per_mol": 200.4, "symmetry_number": 1, "searched": {"relaxations by the learned potential": 352, "constitutions ranked by DFT": 2, "forms that DFT began to relax": 8}, "other_forms": [{"form": "C₃H₄O₄", "spin": "singlet", "the_ligands'_movable_protons_are_on": {"carboxyl O": 2}, "conformation": "closed by a hydrogen bond from an acidic OH to another of its oxygens", "free_energy_above_it_with_no_outer_waters_kJ_per_mol": {"ωB97M-V": -3.6, "PBE0-D3(BJ)": -7.9, "r²SCAN-D4": -8.0, "LC-ωPBE-D3(BJ)": -5.3}}], "forms_compared_with_outer_waters": {"about": "Each is from its own search, and as DFT left it. Their free energies are by ωB97M-V and the learned potential's vibrations, and are unsure by about 10 kJ/mol. ", "forms": [{"form": "C₃H₄O₄", "spin": "singlet", "the_ligands'_movable_protons_are_on": {"carboxyl O": 2}, "free_energy_kJ_per_mol": 0}, {"form": "C₃H₄O₄", "spin": "singlet", "the_ligands'_movable_protons_are_on": {"carboxyl O": 2}, "conformation": "closed by a hydrogen bond from an acidic OH to another of its oxygens", "free_energy_kJ_per_mol": 7}]}, "its_clusters_with_outer_waters": [{"hydrogen_bonds_given_to_the_outer_waters": 2, "hydrogen_bonds_taken_from_them": 4, "ωB97M-V_charge_on_them_e": 0.11, "ωB97M-V_chemical_potential_less_that_with_no_outer_waters_kJ_per_mol": 4.6}, {"hydrogen_bonds_given_to_the_outer_waters": 2, "hydrogen_bonds_taken_from_them": 5, "ωB97M-V_charge_on_them_e": 0.05, "ωB97M-V_chemical_potential_less_that_with_no_outer_waters_kJ_per_mol": -3.6}, {"hydrogen_bonds_given_to_the_outer_waters": 2, "hydrogen_bonds_taken_from_them": 3, "ωB97M-V_charge_on_them_e": 0.13, "ωB97M-V_chemical_potential_less_that_with_no_outer_waters_kJ_per_mol": 4.9}]}, {"species": "[TiO(C₃H₂O₄)(H₂O)₃]", "spin": "singlet", "coordination_number": 6, "shape": "distorted octahedral", "opposite_each_other": ["H₂O and O", "H₂O and carboxyl O of C₃H₂O₄", "H₂O and carboxyl O of C₃H₂O₄"], "bonds_to_the_centre": [{"donor": "carboxyl O of C₃H₂O₄", "B3LYP-D4_lengths_Å": [1.962, 1.963], "ωB97M-V_bond_orders": [0.56, 0.56]}, {"donor": "O", "B3LYP-D4_lengths_Å": [1.635], "ωB97M-V_bond_orders": [1.99]}, {"donor": "H₂O", "B3LYP-D4_lengths_Å": [2.127, 2.13, 2.538], "ωB97M-V_bond_orders": [0.33, 0.33, 0.12]}], "ωB97M-V_charges_e": {"Ti": 1.41, "C₃H₂O₄": -1.26, "H₂O, on average": 0.16, "O": -0.63}, "most_positive_proton": {"on": "O", "ωB97M-V_charge_e": 0.449, "B3LYP-D4_bond_length_Å": 0.972}, "ωB97M-V_levels_eV": {"highest filled": -10.166, "lowest empty": 0.431}, "ωB97M-V_dipole_D": 18.73, "ωB97M-V_SMD_solvation_energy_kJ_per_mol": -258.3, "CCSD_T1_diagnostic": 0.0224, "B3LYP-D4_zero_point_energy_kJ_per_mol": 343.8, "symmetry_number": 1, "searched": {"relaxations by the learned potential": 660, "constitutions ranked by DFT": 93, "forms that DFT began to relax": 13}, "other_forms": [{"form": "[Ti(C₃H₂O₄)(OH)₂(H₂O)₂]", "spin": "singlet", "shape": "octahedral", "donors": {"carboxyl O of C₃H₂O₄": 2, "OH": 2, "H₂O": 2}, "free_energy_above_it_with_no_outer_waters_kJ_per_mol": {"ωB97M-V": -3.7, "PBE0-D3(BJ)": -7.2, "r²SCAN-D4": -12.9, "LC-ωPBE-D3(BJ)": 2.0}}, {"form": "[Ti(C₃H₃O₄)(OH)₃(H₂O)]", "spin": "singlet", "shape": "octahedral", "donors": {"carboxyl O of C₃H₃O₄": 2, "OH": 3, "H₂O": 1}, "the_ligands'_movable_protons_are_on": {"carboxyl O": 1}, "free_energy_above_it_with_no_outer_waters_kJ_per_mol": {"ωB97M-V": 8.1, "PBE0-D3(BJ)": 6.9, "r²SCAN-D4": -0.1, "LC-ωPBE-D3(BJ)": 15.2}}], "B3LYP-D4_harmonic_wavenumbers_cm⁻¹": "36 44 46 79 102 116 116 131 142 164 188 204 223 235 248 267 302 323 345 351 360 387 401 418 440 469 544 596 645 669 717 791 953 964 982 985 1174 1292 1306 1372 1389 1560 1578 1602 1642 1672 3041 3159 3731 3742 3762 3812 3818 3838", "B3LYP-D4_atoms_Å": "Ti 0.000 0.000 0.000; O -1.822 0.710 -0.168; C -2.392 1.648 -0.867; O -3.509 2.088 -0.593; C -1.642 2.156 -2.089; C -0.131 2.296 -1.974; O 0.501 1.381 -1.300; O 0.454 3.220 -2.539; H -2.078 3.104 -2.425; H -1.817 1.409 -2.886; O -0.560 -0.865 1.864; O -0.011 -1.394 -0.854; O 0.335 1.934 1.609; O 2.036 -0.091 0.611; H -0.445 -0.378 2.697; H -0.312 -1.788 2.041; H -0.333 1.989 2.311; H 0.239 2.762 1.113; H 2.459 -0.953 0.757; H 2.304 0.490 1.343", "forms_compared_with_outer_waters": {"about": "Each is from its own search, and as DFT left it. Their free energies are by ωB97M-V and the learned potential's vibrations, and are unsure by about 10 kJ/mol. ", "forms": [{"form": "[TiO(C₃H₂O₄)(H₂O)₃]", "spin": "singlet", "shape": "octahedral", "donors": {"carboxyl O of C₃H₂O₄": 2, "H₂O": 3, "O": 1}, "free_energy_kJ_per_mol": 0}, {"form": "[Ti(C₃H₂O₄)(OH)₂(H₂O)₂]", "spin": "singlet", "shape": "octahedral", "donors": {"carboxyl O of C₃H₂O₄": 2, "OH": 2, "H₂O": 2}, "free_energy_kJ_per_mol": 1}]}, "its_clusters_with_outer_waters": [{"hydrogen_bonds_given_to_the_outer_waters": 6, "hydrogen_bonds_taken_from_them": 6, "ωB97M-V_charge_on_them_e": 0.22, "B3LYP-D4_bonds_to_the_centre_Å": {"carboxyl O of C₃H₂O₄": [1.98, 2.004], "O": [1.644], "H₂O": [2.064, 2.084, 2.58]}, "ωB97M-V_chemical_potential_less_that_with_no_outer_waters_kJ_per_mol": -29.0}], "the_first_cluster's_B3LYP-D4_atoms_Å": "Ti 0.000 0.000 0.000; O -1.989 0.237 0.038; C -2.782 1.149 -0.429; O -3.864 1.422 0.104; C -2.379 1.856 -1.713; C -0.902 2.141 -1.930; O -0.052 1.253 -1.532; O -0.555 3.173 -2.518; H -2.957 2.780 -1.822; H -2.681 1.180 -2.536; O 0.031 -0.616 1.969; O 0.148 -1.481 -0.700; O -0.301 2.296 1.137; O 2.031 0.432 0.184; H 0.200 -0.023 2.756; H 0.468 -1.494 2.155; H -0.814 2.324 1.972; H 0.614 2.585 1.355; H 2.564 -0.332 0.566; H 2.258 1.273 0.692; O 2.647 2.524 4.141; H 1.864 1.927 4.207; H 3.394 1.998 4.466; O -2.697 -1.770 1.931; H -1.872 -1.559 2.402; H -2.640 -1.163 1.163; O 0.397 0.898 4.124; H 0.293 0.360 4.924; H -0.440 1.426 4.044; O 3.116 4.738 -0.185; H 4.061 4.895 -0.326; H 2.787 4.354 -1.043; O 2.211 3.603 -2.486; H 2.592 2.694 -2.466; H 1.236 3.460 -2.499; O 3.199 1.006 -2.313; H 4.158 0.951 -2.185; H 2.813 0.749 -1.446; O -0.937 -3.699 0.574; H -1.666 -3.245 1.043; H -0.585 -2.993 -0.015; O 1.122 -3.029 2.225; H 1.127 -3.467 3.090; H 0.404 -3.460 1.691; O 2.390 2.689 1.434; H 2.756 3.470 0.949; H 2.637 2.732 2.389; O -1.831 2.241 3.483; H -2.146 3.050 3.912; H -2.640 1.694 3.283; O -3.963 0.730 2.783; H -3.654 -0.197 2.764; H -4.004 0.967 1.825; O 3.288 -1.698 1.088; H 2.590 -2.242 1.521; H 3.956 -1.543 1.773"}], "run_times": ["a search by a learned potential (OrbMol-v2, with a cheap continuum), with single points by B3LYP-D4 in C-PCM water in PySCF, 3 runs (3 to 18 atoms): 18 to 197 s each on 8 vCPUs (AMD EPYC).", "relaxation of the likeliest forms by B3LYP-D4 in C-PCM water, in PySCF, 5 runs (15 to 23 atoms): 50 to 863 s each on 8 vCPUs (AMD EPYC, Intel Xeon).", "a search by a learned potential (OrbMol-v2, with a cheap continuum), with single points and forces by B3LYP-D4 in C-PCM water in PySCF, 2 runs (11 to 18 atoms): 146 to 156 s each on 8 vCPUs (AMD EPYC, Intel Xeon).", "relaxation of the likeliest forms by B3LYP-D4 in C-PCM water, in PySCF, 3 runs (3 to 11 atoms): 17 to 144 s each on 4 vCPUs (AMD EPYC).", "vibrations by B3LYP-D4 in C-PCM water, in PySCF, 5 runs (3 to 12 atoms): 5 to 366 s each on 4 vCPUs (AMD EPYC).", "def2-TZVPD single points in PySCF, in four functionals in SMD water, and in ωB97M-V also in C-PCM and a vacuum, 19 runs (3 to 23 atoms): 11 to 1,583 s each on 4 vCPUs (AMD EPYC, Intel Xeon).", "vibrations by B3LYP-D4 in C-PCM water, in PySCF, 4 runs (15 to 20 atoms): 216 to 811 s each on 16 vCPUs (AMD EPYC, Intel Xeon).", "a search for forms with more bound waters by a learned potential (OrbMol-v2, with a cheap continuum), with single points by B3LYP-D4 in C-PCM water in PySCF, 2 runs (18 to 23 atoms): 66 to 84 s each on 8 vCPUs (AMD EPYC, Intel Xeon).", "a search of outer waters by a learned potential (OrbMol-v2, with a cheap continuum), 16 runs (45 to 56 atoms): 400 to 1,346 s each on 32 vCPUs (AMD EPYC, Intel Xeon).", "relaxation with outer waters by B3LYP-D4 in C-PCM water, in PySCF, 26 runs (45 to 56 atoms): 397 to 1,674 s each on 16 vCPUs (AMD EPYC, Intel Xeon).", "a search of outer waters by a learned potential (OrbMol-v2, with a cheap continuum), with a closed-shell stand-in for the centre, 10 runs (45 to 56 atoms): 612 to 2,450 s each on 32 vCPUs (AMD EPYC, Intel Xeon).", "def2-TZVPD single points in PySCF, in three functionals in SMD water, 14 runs (45 to 51 atoms): 655 to 1,201 s each on 16 vCPUs (AMD EPYC, Intel Xeon).", "vibrations with outer waters by B3LYP-D4 in C-PCM water, in PySCF, 10 runs (47 to 56 atoms): 1,324 to 2,385 s each on 32 vCPUs (AMD EPYC, Intel Xeon).", "a search by a learned potential (OrbMol-v2, with a cheap continuum), with single points by B3LYP-D4 in C-PCM water in PySCF (26 atoms): 634 s on 16 vCPUs (AMD EPYC).", "a search by a learned potential (OrbMol-v2, with a cheap continuum), with single points and forces by B3LYP-D4 in C-PCM water in PySCF, 2 runs (26 atoms): 576 to 593 s each on 16 vCPUs (AMD EPYC).", "def2-TZVPD single points in PySCF, in three functionals in SMD water, 2 runs (56 atoms): 907 to 1,051 s each on 32 vCPUs (AMD EPYC, Intel Xeon)."]}